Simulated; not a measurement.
{"formula": "BaNiAl6", "space_group": "P4/mmm", "property": "optical response and colour of a metal", "method": {"name": "r²SCAN", "program": "dft", "known_error": "In our tests on 21 metals, its reflectance near 633 nm missed the measured one by 4 percentage points in the median, but by 19 to 28 in copper, TiN and AuAl₂, and in an earlier test by 38 in VN."}, "notes": ["The spectrum is that of independent particles, without local fields or spin–orbit coupling. The free electrons' damping isn't calculated, but taken as 0.1 eV. The transitions between bands are smeared by 0.1 eV, and their lifetimes, which would smooth peaks and dips, are left out.", "A reflectance is a flat surface's at normal incidence, and the colour is that of its mirror reflection in daylight. They and ε are means over polarisations. The film is free-standing and has that mean ε, and the sunlight is AM1.5G. The sphere is far smaller than the wavelength, and a value for a range is a mean over photon energy. The dip is the lowest clear local minimum from 390 to 750 nm, and its place is only rough.", "The lowest plasmon is taken as the first energy at which ε₁ rises through zero with an ε₂ under 2, or under 5 if that zero is sharp. The strongest peak of energy loss can lie far higher. Over 8 eV ε₁ often grazes zero, so the plasmon can be many eV wide, and another zero could have counted. Its energy hasn't been tested against measurement."], "values": {"unscreened_plasma_energy_of_free_electrons_eV": 4.56, "least_unscreened_plasma_energy_over_polarisations_eV": 3.35, "polarisation_of_plasmon_and_onset": "across c", "lowest_plasmon_eV": 12.74, "interband_onset_eV": null, "reflectance_percent": {"450 nm": 57, "550 nm": 51, "633 nm": 48, "650 nm": 47}, "permittivity_at_633_nm": {"ε1": 6.1, "ε2": 18}, "dip_in_reflectance": {"wavelength_nm": 660, "reflectance_percent": 47}, "interband_ε2": {"0.5 eV": 48, "0.75 eV": 40, "1 eV": 27, "1.25 eV": 22, "1.5 eV": 19, "2 eV": 19, "3 eV": 22, "5 eV": 5.7}, "colour_CIELAB": {"L*": 77, "a*": 0, "b*": -6, "C*": 6}, "sunlight_absorbed_by_an_opaque_piece_percent": 42, "daylight_through_a_10_nm_film_percent": 21, "width_of_hyperbolic_range_eV": 0.0, "absorption_of_a_small_sphere_in_water_um2_per_um3": {"400 to 700 nm": 11, "700 to 1350 nm": 6.4}, "mean_interband_ε2_from_800_to_2500_nm": 31}, "structure": {"cell": {"a": 4.326, "c": 8.47}, "sites": [["Ba", "1a", 0, 0, 0], ["Ni", "1b", 0, 0, 0.5], ["Al", "2h", 0.5, 0.5, 0.1579], ["Al", "4i", 0, 0.5, 0.3454]], "relaxed_in": "r²SCAN", "starting_structure": "a calculated one from the Alexandria database"}, "ground_state": {"method": "r²SCAN", "program": "dft", "energy_above_hull_meV_per_atom": 68, "magnetic_order": "none"}, "notes_on_the_results": {"notes": ["The free electrons' plasma energy is 4.56 eV (5.1 across c and 3.4 along c). The plasmon is given for light polarised across c, where the crystal conducts best. That polarisation's ε₁ first rises through zero at 1.60 eV, but with an ε₂ of 17 that is too damped to count as a plasmon. The lowest zero that is sharp, or has little loss, is the plasmon at 12.74 eV.", "Up to 8 eV, the mean ε₂ of the transitions between bands has a local peak of 24 at 2.6 eV. For light polarised across c, the ε₂ of the transitions between bands is already over 1 at 0.3 eV, the lowest energy that is looked at, so no onset is given. A clear window, in which it stays under 1 just above the plasmon, is looked for only where the plasmon lies under 5 eV.", "The absorption of a small sphere of it in water has no strong, clear peak between 0.5 and 5 eV, but rises to 76 μm² per μm³ by 5 eV. The sphere's plasmon needs ε₁ near −3.5 and a small ε₂.", "From 2.55 eV to 2.93 eV, ε₁ is negative for one polarisation and positive for another, and that is the widest of several such stretches. But to count as hyperbolic it has to be larger in size than ε₂ in both, and no such range is 0.05 eV wide. Within that stretch it comes nearest at 2.81 eV, where ε is −4.4 + 22i across c and 4.6 + 23i along c."]}, "run_times": {"this_property": ["r²SCAN single point with independent-particle optics (8 atoms, 384 k-points, 192-point k-mesh for the optics, 80 bands, k·p interpolation between the k-points): 54 s on 4 vCPUs (AMD EPYC)."]}}